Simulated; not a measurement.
{"formula": "Y4CoIr", "space_group": "C2/c", "property": "orbital make-up of the electronic states", "method": {"name": "r²SCAN, with Löwdin's projections of the states", "program": "our DFT code", "known_error": "In our tests on 61 crystals, our DFT code and VASP agreed within 0.05 eV on a centre and 1 point on a share nine times in ten, but another choice of orbitals often changes a share by 10 to 60% of itself, and typically moves a centre by 0.1 eV, or by 0.3 for an early metal's d and 0.7 for a metal's p."}, "notes": ["Our DFT code projects the states on free atoms' orbitals, made orthogonal by Löwdin's method, and our own script averages over energy, so counts and shares are approximate.", "A shell's centre is the mean energy of the middle 80% of its filled states, over all its element's atoms, and its marks are the means around their 10% and 90% points. Its count includes its share of the bonds, so a formally empty shell has one too.", "Energies are from the Fermi level, and states are counted down to −12 eV, or −17 for Y 4d. A shell may have gaps between its marks, so its centre is a mean and needn't be a level. Weight in a distant band can pull a mark far out, and the centre too.", "Densities of states are of both spins, and are converged to about 5%, except beside narrow peaks and in dips. Those at the Fermi level are averaged over about 0.1 eV, so beside a steep edge they take in its tail.", "The rest of the states lies in shells that aren't named, such as most elements' outer s, or in no orbital, as between the atoms. Most metals' empty p shells aren't projected on, so their neighbours' counts and shares take in part of that weight.", "The d shell of Y is wide enough to take in part of the neighbours' states, so its weight in the filled states and at the Fermi level can be too high.", "These states are calculated without spin–orbit coupling, which would split Ir 5d.", "The remaining notes are on the crystal's structure and ground state.", "r²SCAN puts the magnetic metals Cr, Fe and Co too low in energy beside many of their compounds, so one that has been made can seem unstable, most of all where that element is among its competing phases.", "r²SCAN can give a metal moments that are too large, or that the real one lacks, and can choose the wrong order."], "values": {"filled_shells": {"Y 4d": {"electrons_per_atom": 2.1, "centre_eV": -1.88, "lower_mark_eV": -3.5, "upper_mark_eV": -0.3}, "Co 3d": {"electrons_per_atom": 7.9, "centre_eV": -1.8, "lower_mark_eV": -2.6, "upper_mark_eV": -0.9}, "Ir 5d": {"electrons_per_atom": 8.1, "centre_eV": -2.77, "lower_mark_eV": -3.2, "upper_mark_eV": -1.9}}, "states_at_the_fermi_level_per_eV_per_atom": 0.55, "mean_states_per_eV_per_atom_in_ranges_from_the_fermi_level": {"−1.5 to 0 eV": 0.9, "−0.3 to 0 eV": 0.62, "0 to 0.3 eV": 0.82, "0 to 1.5 eV": 1.1}, "shares_at_the_fermi_level_percent": {"Y 4d": 66, "Co 3d": 10, "Ir 5d": 4, "the rest": 20}, "states_at_the_fermi_level_per_eV_per_atom_of_its_element": {"Y 4d": 0.55, "Co 3d": 0.32, "Ir 5d": 0.14}}, "structure": {"cell": {"a": 8.941, "b": 12.867, "c": 6.316, "beta": 124.69}, "sites": [["Y", "8f", 0.1294, 0.1769, 0.0977], ["Y", "8f", 0.1987, 0.4395, 0.2623], ["Co", "4e", 0, 1.0009, 0.25], ["Ir", "4e", 0, 0.6368, 0.25]], "relaxed_in": "r²SCAN", "starting_structure": "a calculated one from the Alexandria database"}, "ground_state": {"method": "r²SCAN", "program": "our DFT code", "energy_above_hull_meV_per_atom": 63, "magnetic_order": "ferrimagnetic"}, "notes_on_the_results": {"notes": ["Within 1.5 eV of the Fermi level the density of states, per eV and atom and averaged over about 0.1 eV, is highest (1.47) at −1.20 eV. Within 1.5 eV of the Fermi level it is lowest (0.54) at −0.05 eV."]}, "run_times": {"this_property": ["Our DFT code, r²SCAN single point with density of states (12 atoms, 7×7×7 k-mesh, 12×12×12 k-mesh for the density of states, spin-polarised): 13 min on 32 vCPUs (Intel Xeon).", "Our DFT code, r²SCAN single point with density of states (12 atoms, 10×10×10 k-mesh, 12×12×12 k-mesh for the density of states, spin-polarised): 5.1 min on 16 vCPUs (AMD EPYC).", "Together these used 8.1 vCPU-hours."]}}